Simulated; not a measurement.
{"material": "amorphous Ti₀.₇Si₀.₃O₁.₂₂N₀.₅₂ on Ge", "family": "amorphous insulators on silicon, germanium and other cubic channels", "design": {"channel": "Ge", "host": "Ti", "guest": "Si", "share": 0.3, "nitrogen": 0.3}, "what": "one cell of amorphous Ti₀.₇Si₀.₃O₁.₂₂N₀.₅₂", "formula": "Ti28N20O50Si12", "method": "Quenched from the melt with the learned potential PET-MAD, which also gave the vibrations, and relaxed with its cell in r²SCAN (our DFT code). The gap with vibrations is from one snapshot, so its difference from the gap at rest is noisy. A gap is at Γ. It passes over one filled level for every 20 anions, and up to as many empty ones that are spread over fewer than ten atoms. The number of empty levels that are passed over is 2 in r²SCAN, 1 in HSE06, and in dielectric-dependent PBE0 1 at rest and 1 in the snapshot. So those four gaps may not all end on the same level. With 1 empty level passed over in each, and the same filled ones, the gaps would be 2.66, 3.65, 4.16 and 3.65 eV. Our DFT code is version 0.2.0, and VASP is version 6.6.1, in our patched build r10. PET-MAD gives forces in two ways, as the gradient of its energy and by a quicker direct prediction, which needn't agree with it. This cell was quenched with the gradient, and the glasses in the method's own check against measurements with the direct forces. The optical permittivity is from r²SCAN in VASP.", "check_against_measurements": {"summary": "This method failed its check, against internal photoemission from one group on 12 channels and photoemission from seven groups on silicon. Between channels, a change in the insulator's conduction edge over the channel's valence edge was 0.68 eV off (root mean square), where 0.5 was allowed and predicting no change gives 0.70. A change of insulator was 0.69 eV off for electrons, against 0.64, and 0.87 for holes, against 0.92. Without silica, both were about twice as far off as predicting no change. Against internal photoemission, the conduction edges of insulators other than silica lay 0.5 eV too low on silicon, on average, and 0.5 eV too high on germanium. Barriers for holes were 0.7 eV too high on average, and Al₂O₃'s and HfO₂'s on silicon 0.9 to 2.3 eV too high. Nine of the alloy channels weren't compared, SiGe among them. The channel's gap, which the barrier for electrons subtracts, is unchecked, as are the density, the permittivity and the bonds.", "properties": {}}, "caveats": ["By our own rule, a cell is partly crystallised if its cations' strongest Bragg peak is over half a perfect crystal's. Glassy ones have 0.15 to 0.4 of it, and some lie between.", "The hybrid's gaps of these glasses can miss those of real films by about 2 eV either way. Silica's is 9.9 eV against a measured 8.9 (Afanas'ev and Stesmans, 2000)."], "quench_ps": 13.8, "partly_crystallised": false, "density_g_cm3": 3.093, "optical_permittivity_zz": 4.533, "gap_ev": {"r2scan": 2.737, "hse06": 3.649, "dielectric_dependent_pbe0": 4.159, "dielectric_dependent_pbe0_with_vibrations": 3.648}, "cations": {"Si": {"anions_around": 4.0, "median_bond_angstrom": 1.655}, "Ti": {"anions_around": 4.786, "median_bond_angstrom": 1.92}}, "largest_force_left_ev_angstrom": 0.049, "structure_from_learned_potential": {"lattice_angstrom": [[11.422, 0.0, 0.0], [0.0, 11.422, 0.0], [0.0, 0.0, 11.422]], "sites_fractional": [["O", 0.7887, 0.7559, 0.1709], ["O", 0.6152, 0.0958, 0.5985], ["O", 0.7894, 0.7921, 0.5651], ["O", 0.9856, 0.1339, 0.3434], ["O", 0.6228, 0.8935, 0.2377], ["Si", 0.7565, 0.4614, 0.0569], ["O", 0.1952, 0.6884, 0.2987], ["N", 0.9979, 0.7421, 0.1259], ["O", 0.443, 0.5039, 0.6412], ["Ti", 0.5083, 0.5181, 0.2216], ["N", 0.858, 0.8596, 0.9871], ["Si", 0.8999, 0.02, 0.355], ["N", 0.4635, 0.5802, 0.0953], ["O", 0.5669, 0.8172, 0.51], ["Ti", 0.0821, 0.9168, 0.7605], ["O", 0.6409, 0.6571, 0.667], ["Si", 0.3459, 0.0809, 0.3857], ["Ti", 0.0805, 0.6261, 0.7543], ["Ti", 0.3675, 0.3275, 0.3151], ["Ti", 0.3107, 0.8972, 0.193], ["Ti", 0.3873, 0.6017, 0.7519], ["O", 0.7265, 0.5821, 0.9865], ["O", 0.4218, 0.9945, 0.8103], ["Ti", 0.8711, 0.6794, 0.9841], ["O", 0.5895, 0.7655, 0.0461], ["N", 0.284, 0.1686, 0.7161], ["O", 0.3897, 0.7599, 0.7111], ["O", 0.8947, 0.4817, 0.0733], ["O", 0.9069, 0.9419, 0.7555], ["O", 0.1381, 0.3139, 0.8589], ["O", 0.7626, 0.046, 0.3924], ["Ti", 0.1116, 0.2236, 0.7283], ["O", 0.6127, 0.5152, 0.4706], ["O", 0.3191, 0.1649, 0.9508], ["N", 0.2271, 0.5842, 0.7735], ["N", 0.5167, 0.6012, 0.8653], ["Ti", 0.9397, 0.15, 0.1445], ["Ti", 0.3279, 0.8534, 0.8163], ["Ti", 0.635, 0.1271, 0.4412], ["O", 0.77, 0.4685, 0.7884], ["Ti", 0.1369, 0.7407, 0.0119], ["O", 0.0091, 0.6471, 0.9099], ["O", 0.9525, 0.9468, 0.4643], ["N", 0.2616, 0.2026, 0.3643], ["O", 0.2666, 0.9849, 0.3139], ["Ti", 0.1922, 0.253, 0.9924], ["O", 0.1742, 0.542, 0.4655], ["Ti", 0.6607, 0.2917, 0.2117], ["Ti", 0.5494, 0.0315, 0.1997], ["O", 0.252, 0.3802, 0.0648], ["N", 0.9277, 0.2463, 0.7379], ["N", 0.0735, 0.0798, 0.814], ["O", 0.8775, 0.4339, 0.5163], ["Ti", 0.7173, 0.1747, 0.9792], ["Si", 0.3794, 0.1369, 0.8251], ["N", 0.8772, 0.1493, 0.9926], ["Ti", 0.1094, 0.2131, 0.4267], ["Ti", 0.0496, 0.4428, 0.4997], ["Si", 0.2538, 0.0623, 0.618], ["O", 0.4188, 0.9921, 0.1218], ["N", 0.3138, 0.4883, 0.2601], ["O", 0.914, 0.5426, 0.3029], ["Ti", 0.7852, 0.8882, 0.842], ["Ti", 0.6758, 0.5948, 0.8106], ["O", 0.1073, 0.3148, 0.5737], ["Ti", 0.5909, 0.0503, 0.7478], ["O", 0.0952, 0.5082, 0.1837], ["N", 0.651, 0.1414, 0.128], ["N", 0.7216, 0.0572, 0.8498], ["Ti", 0.9125, 0.1106, 0.8257], ["Si", 0.4737, 0.4979, 0.5045], ["O", 0.1923, 0.8646, 0.0967], ["O", 0.2307, 0.6173, 0.051], ["Si", 0.4861, 0.6802, 0.9871], ["O", 0.3539, 0.0368, 0.5212], ["O", 0.9998, 0.5037, 0.68], ["O", 0.7089, 0.3388, 0.0016], ["Ti", 0.8637, 0.3901, 0.6871], ["Si", 0.8931, 0.8551, 0.1329], ["Ti", 0.0348, 0.6577, 0.2686], ["Si", 0.2312, 0.5016, 0.134], ["Si", 0.6477, 0.7699, 0.175], ["Ti", 0.5021, 0.7421, 0.3839], ["N", 0.1601, 0.8248, 0.8656], ["N", 0.9062, 0.979, 0.2098], ["N", 0.0507, 0.3549, 0.3616], ["O", 0.3858, 0.7772, 0.9504], ["Si", 0.6569, 0.7874, 0.6154], ["O", 0.7158, 0.3313, 0.6177], ["N", 0.4064, 0.6159, 0.4291], ["Ti", 0.9419, 0.8047, 0.5304], ["N", 0.4279, 0.3729, 0.4449], ["N", 0.4931, 0.0942, 0.3445], ["O", 0.0853, 0.1964, 0.1029], ["O", 0.502, 0.3396, 0.2098], ["Si", 0.2691, 0.5864, 0.3685], ["O", 0.6836, 0.4609, 0.1829], ["O", 0.8587, 0.2837, 0.2], ["O", 0.6, 0.6698, 0.2682], ["O", 0.1293, 0.1012, 0.561], ["Ti", 0.7224, 0.3959, 0.4815], ["O", 0.2287, 0.9365, 0.6843], ["O", 0.5154, 0.1825, 0.8155], ["Ti", 0.962, 0.4181, 0.2289], ["O", 0.4055, 0.8029, 0.2816], ["O", 0.6434, 0.8813, 0.7257], ["O", 0.9806, 0.7256, 0.4018], ["O", 0.7893, 0.7184, 0.8347], ["O", 0.0402, 0.7706, 0.6579], ["N", 0.6802, 0.2733, 0.3745]]}, "structure_after_r2scan": {"lattice_angstrom": [[11.094, 0.126, -0.125], [0.126, 11.738, 0.128], [-0.125, 0.128, 11.371]], "sites_fractional": [["O", 0.7935, 0.7746, 0.1951], ["O", 0.6242, 0.1021, 0.6008], ["O", 0.7892, 0.804, 0.5632], ["O", 0.9938, 0.1258, 0.3518], ["O", 0.6068, 0.8917, 0.2396], ["Si", 0.761, 0.4478, 0.042], ["O", 0.1748, 0.6801, 0.3053], ["N", 0.9937, 0.7398, 0.1177], ["O", 0.4577, 0.51, 0.6467], ["Ti", 0.5212, 0.5153, 0.2216], ["N", 0.8503, 0.8604, 0.9841], ["Si", 0.9128, 0.0129, 0.3453], ["N", 0.4682, 0.576, 0.0951], ["O", 0.5589, 0.8239, 0.4999], ["Ti", 0.083, 0.923, 0.7578], ["O", 0.6373, 0.6673, 0.6599], ["Si", 0.3521, 0.0844, 0.3912], ["Ti", 0.0811, 0.6249, 0.7483], ["Ti", 0.3629, 0.3369, 0.3231], ["Ti", 0.3043, 0.9076, 0.1988], ["Ti", 0.3956, 0.6122, 0.7476], ["O", 0.7487, 0.5788, 0.9866], ["O", 0.4268, 0.997, 0.8272], ["Ti", 0.8763, 0.6893, 0.9736], ["O", 0.5993, 0.7589, 0.0512], ["N", 0.2914, 0.1669, 0.7279], ["O", 0.3936, 0.7687, 0.715], ["O", 0.904, 0.4288, 0.0591], ["O", 0.9075, 0.9446, 0.7489], ["O", 0.1388, 0.3109, 0.8592], ["O", 0.773, 0.0373, 0.3877], ["Ti", 0.111, 0.2224, 0.7305], ["O", 0.6105, 0.5098, 0.4571], ["O", 0.3216, 0.1685, 0.9666], ["N", 0.2345, 0.5908, 0.7745], ["N", 0.5238, 0.6116, 0.8683], ["Ti", 0.9275, 0.1498, 0.1275], ["Ti", 0.3332, 0.8582, 0.822], ["Ti", 0.6458, 0.1197, 0.4421], ["O", 0.7746, 0.4779, 0.7857], ["Ti", 0.1437, 0.7473, 0.014], ["O", 0.0169, 0.6544, 0.9046], ["O", 0.9728, 0.9173, 0.4353], ["N", 0.266, 0.2042, 0.3644], ["O", 0.2728, 0.9855, 0.3287], ["Ti", 0.1916, 0.261, 0.9997], ["O", 0.1806, 0.534, 0.4756], ["Ti", 0.6638, 0.2844, 0.2153], ["Ti", 0.5468, 0.0344, 0.198], ["O", 0.2491, 0.3859, 0.0714], ["N", 0.9268, 0.2474, 0.7343], ["N", 0.0711, 0.0788, 0.814], ["O", 0.876, 0.429, 0.5162], ["Ti", 0.6856, 0.1843, 0.9628], ["Si", 0.3841, 0.1363, 0.8443], ["N", 0.8589, 0.158, 0.9789], ["Ti", 0.1099, 0.214, 0.4277], ["Ti", 0.054, 0.4397, 0.505], ["Si", 0.2622, 0.0685, 0.6259], ["O", 0.4108, 0.9984, 0.1225], ["N", 0.3138, 0.4949, 0.2647], ["O", 0.8922, 0.5321, 0.2765], ["Ti", 0.7841, 0.8914, 0.8333], ["Ti", 0.6799, 0.6035, 0.8048], ["O", 0.1141, 0.3134, 0.5775], ["Ti", 0.5894, 0.0484, 0.7455], ["O", 0.0875, 0.5097, 0.1841], ["N", 0.6402, 0.1487, 0.1186], ["N", 0.7215, 0.0507, 0.8443], ["Ti", 0.9047, 0.1127, 0.8205], ["Si", 0.4723, 0.4998, 0.5073], ["O", 0.1829, 0.8681, 0.105], ["O", 0.2298, 0.6188, 0.0548], ["Si", 0.49, 0.6804, 0.9936], ["O", 0.366, 0.0484, 0.5306], ["O", 0.0038, 0.5025, 0.6771], ["O", 0.6928, 0.342, 0.9786], ["Ti", 0.8638, 0.3931, 0.6871], ["Si", 0.8933, 0.8589, 0.1295], ["Ti", 0.0157, 0.6453, 0.2634], ["Si", 0.228, 0.5048, 0.1371], ["Si", 0.649, 0.7724, 0.1847], ["Ti", 0.4926, 0.7408, 0.3807], ["N", 0.163, 0.8355, 0.8692], ["N", 0.9131, 0.9843, 0.1966], ["N", 0.0497, 0.3561, 0.3639], ["O", 0.3843, 0.7769, 0.9598], ["Si", 0.6524, 0.7954, 0.6085], ["O", 0.7105, 0.3382, 0.6239], ["N", 0.4016, 0.6206, 0.4374], ["Ti", 0.9448, 0.7895, 0.5204], ["N", 0.4192, 0.3777, 0.4576], ["N", 0.5006, 0.0919, 0.3445], ["O", 0.0781, 0.2025, 0.0995], ["O", 0.5023, 0.3443, 0.2246], ["Si", 0.2643, 0.586, 0.373], ["O", 0.6881, 0.4477, 0.1702], ["O", 0.8491, 0.2691, 0.2052], ["O", 0.6011, 0.6698, 0.273], ["O", 0.1323, 0.1077, 0.5679], ["Ti", 0.7193, 0.389, 0.4811], ["O", 0.235, 0.9433, 0.6875], ["O", 0.5266, 0.1777, 0.8417], ["Ti", 0.9567, 0.4072, 0.2222], ["O", 0.3899, 0.7904, 0.2689], ["O", 0.6361, 0.8862, 0.7179], ["O", 0.9649, 0.6826, 0.4151], ["O", 0.7892, 0.7256, 0.8272], ["O", 0.0444, 0.7668, 0.6545], ["N", 0.6845, 0.2637, 0.3805]]}, "run_times": ["r²SCAN and HSE06 on the channel's crystal in our DFT code (8 atoms): 44 s on 16 vCPUs (Intel Xeon).", "melt and quench of the insulator on the channel with PET-MAD, 10 runs (239 atoms): 668 to 1,342 s each on 16 vCPUs (AMD EPYC, Intel Xeon).", "r²SCAN relaxation of the stack in our DFT code, 10 runs (239 atoms): 258 to 755 s each on 16 vCPUs (AMD EPYC, Intel Xeon).", "melt, quench and vibrations of the glass with PET-MAD, on its energy's gradient, 6 runs (110 atoms): 3,798 to 5,255 s each on 4 vCPUs (AMD EPYC, Intel Xeon).", "r²SCAN relaxation of the glass in our DFT code, 6 runs (110 atoms): 140 to 404 s each on 16 vCPUs (AMD EPYC, Intel Xeon).", "levels of the glass in our DFT code, once with HSE06 and twice with dielectric-dependent PBE0, 6 runs (110 atoms): 355 to 1,153 s each on 16 vCPUs (AMD EPYC, Intel Xeon)."]}